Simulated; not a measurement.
{"formula": "Cs3Y(PO4)2", "space_group": "P2_1", "property": "spin–orbit splittings at the band edges", "method": {"name": "r²SCAN with spin–orbit coupling", "program": "dft", "known_error": "In our tests on 11 semiconductors with no atom heavier than tellurium, r²SCAN's split-off energies were typically 5% under the measured ones (in Carrier and Wei, arXiv:cond-mat/0403409), while its gaps are usually too narrow, and its spin splittings have had only one test against measurement (Sakano et al., arXiv:1205.3005)."}, "notes": ["The bands, and so the gap, were made self-consistent with spin–orbit coupling, with no atom moved.", "Coordinates of k are in the reciprocal axes of the conventional cell.", "The remaining notes are on the crystal's structure and ground state.", "The gap in r²SCAN is typically 20 to 30% too narrow, by our tests."], "structure": {"cell": {"a": 10.253, "b": 10.378, "c": 10.591, "beta": 107.64}, "sites": [["Cs", "2a", 0.0099, 0, 0.2952], ["Cs", "2a", 0.0315, 0.35, 0.1659], ["Cs", "2a", 0.2728, 0.0624, 0.0662], ["Cs", "2a", 0.2811, 0.4776, 0.5184], ["Cs", "2a", 0.332, 0.5965, 0.9572], ["Cs", "2a", 0.4768, 0.8974, 0.7207], ["Y", "2a", 0.1587, 0.1453, 0.6628], ["Y", "2a", 0.3428, 0.79, 0.3361], ["P", "2a", 0.0978, 0.6704, 0.1491], ["P", "2a", 0.1334, 0.7984, 0.5762], ["P", "2a", 0.3627, 0.1351, 0.4261], ["P", "2a", 0.3991, 0.2735, 0.8464], ["O", "2a", 0.0119, 0.2486, 0.4992], ["O", "2a", 0.0228, 0.1529, 0.7928], ["O", "2a", 0.0565, 0.616, 0.0089], ["O", "2a", 0.1149, 0.9369, 0.6248], ["O", "2a", 0.1422, 0.8146, 0.1547], ["O", "2a", 0.201, 0.7119, 0.6939], ["O", "2a", 0.2185, 0.8039, 0.4783], ["O", "2a", 0.2282, 0.6024, 0.2411], ["O", "2a", 0.2672, 0.3391, 0.7559], ["O", "2a", 0.2795, 0.1238, 0.5238], ["O", "2a", 0.2908, 0.2207, 0.3088], ["O", "2a", 0.3634, 0.1266, 0.8314], ["O", "2a", 0.3854, 0.9982, 0.3764], ["O", "2a", 0.434, 0.3152, 0.9904], ["O", "2a", 0.4785, 0.8002, 0.2072], ["O", "2a", 0.4942, 0.6908, 0.4988]], "relaxed_in": "r²SCAN", "starting_structure": "a measured one from the Crystallography Open Database"}, "values": {"r²SCAN_gap_without_the_coupling_eV": 5.28, "r²SCAN_gap_with_the_coupling_eV": 5.28, "valence_top_at": "near k = (0.08, 0, −0.5)", "conduction_bottom_at": "Γ", "valence_spin_splitting_meV": 1, "valence_spin_splitting_coefficient_α_eV_Å": "under 0.05", "conduction_spin_splitting_meV": 0, "conduction_spin_splitting_coefficient_α_eV_Å": "under 0.05"}, "ground_state": {"method": "r²SCAN", "program": "dft", "energy_above_hull_meV_per_atom": 0, "magnetic_order": "none"}, "notes_on_the_results": {"notes": ["Without the coupling, neither edge is a threefold level that lies clear of the other bands, so no split-off energy is given.", "Spins at the valence edge: the band's two branches lie within 1 meV of each other. Near the zone-boundary point k = (0, 0, 0.5) they have no splitting that is linear in k, or one with a coefficient under 0.05 eV Å. The fit gives about 0.014, which is too small to be resolved here.", "Spins at the conduction edge: the band's two branches lie within 1 meV of each other. Near Γ they have no splitting that is linear in k, or one with a coefficient under 0.05 eV Å."]}, "run_times": {"this_property": ["r²SCAN+SOC single point with band energies (56 atoms, 12 k-points, with a search for the band edges over many further k-points): 11 min on 16 vCPUs (AMD EPYC)."]}}